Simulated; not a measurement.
{"formula": "CuZnGa3", "space_group": "C2/m", "property": "relaxed structure and formation energy", "method": {"name": "r²SCAN", "program": "dft", "known_error": "On alloys and other crystals with few anions or none in our tests, it missed measured formation enthalpies by 0.05 eV per atom and volumes by 1.5% on average. Its competing phases and elements may have used any of our builds. Put on one zero, their energies agreed within 0.13 meV per atom in nine of ten, but about one magnetic run in fifty ended in another state."}, "notes": ["DFT took every step of the relaxation. No distortion of lower symmetry was looked for, except any that an order of spins or orbitals brings, so the crystal may be unstable against one.", "The hull is built from a list of measured and predicted phases of these elements, in the same method. Most of those were relaxed by a learned potential and then loosely by DFT, which in a few left the potential's cell as it was.", "In our tests the cohesive energies of 22 transition metals missed by 0.4 eV per atom on average, and a compound carries its elements' errors in proportion.", "The states at the Fermi level are averaged over about 0.1 eV.", "A label such as Ga1 counts that element's sites, in the structure's order.", "The formation energy is relative to fcc Cu, hcp Zn and α-Ga.", "Our list of phases has no other structure of this formula, so none was compared."], "caution": "Some of these results are doubtful; see the notes after them.", "structure": {"cell": {"a": 8.273, "b": 7.783, "c": 5.861, "beta": 119.4}, "sites": [["Cu", "4i", 0.2439, 0, 0.4924], ["Zn", "4i", 0.4144, 0, 0.2401], ["Ga", "4i", 0.0942, 0, 0.7774], ["Ga", "8j", 0.1656, 0.253, 0.1937]], "relaxed_in": "r²SCAN", "before_relaxation": {"source": "a calculated one from the Alexandria database", "space_group": "C2/m", "cell": {"a": 8.358, "b": 7.956, "c": 5.995, "beta": 119.4}, "sites": [["Cu", "4i", 0.2452, 0, 0.4937], ["Zn", "4i", 0.4133, 0, 0.2372], ["Ga", "4i", 0.0935, 0, 0.7805], ["Ga", "8j", 0.1665, 0.2523, 0.2005]]}}, "values": {"formation_energy_eV_per_atom": 0.042, "energy_above_hull_meV_per_atom": 107, "cohesive_energy_eV_per_atom": 2.73, "band_gap_eV": 0.0, "states_at_fermi_level_per_eV_per_atom": 0.32, "unenhanced_sommerfeld_coefficient_mJ_per_K2_per_mol_of_atoms": 0.76, "density_g_per_cm3": 6.83, "volume_Å3_per_atom": 16.44, "magnetic_order": "none", "dimensions_of_bonding": 3, "is_polar": false, "nearest_neighbours_Å": {"Cu–Ga": 2.45, "Cu–Zn": 2.47}, "neighbours": {"Cu": "6 Ga at 2.45 to 2.52 Å and 2 Zn at 2.47 and 2.49 Å", "Zn": "2 Cu at 2.47 and 2.49 Å, 1 Zn at 2.66 Å and 7 Ga at 2.70 to 2.99 Å", "Ga1": "2 Cu at 2.45 and 2.52 Å, 1 Zn at 2.70 Å and 7 Ga at 2.71 to 2.98 Å", "Ga2": "2 Cu at 2.50 and 2.51 Å, 6 Ga at 2.56 to 3.20 Å and 3 Zn (1 at 2.76, 1 at 2.94 and 1 at 2.99 Å)"}, "shortest_distances_of_other_pairs_Å": {"Cu–Cu": 3.89}, "lowest_mixture_of_other_formulas": [{"formula": "Ga", "share_of_atoms": 0.394}, {"formula": "CuGa2", "space_group": "Fm-3m", "share_of_atoms": 0.309, "formation_energy_eV_per_atom": -0.099, "structure_is_by_analogy": true}, {"formula": "Cu17Zn35", "space_group": "P1", "share_of_atoms": 0.297, "formation_energy_eV_per_atom": -0.115, "structure_is_from": "the Materials Project"}], "energy_above_that_mixture_meV_per_atom": 107}, "notes_on_the_results": {"notes": ["Started from a learned potential's guess instead, DFT relaxes the crystal into another form, which isn't clearly lower.", "The CuGa₂ in the mixture lies 21 meV per atom below a measured form, which is in space group P4/mmm (COD 1524302).", "No lower state came from starting with parallel spins."]}, "run_times": {"relaxation_and_ground_state": ["The learned potential PET-MAD, first guess at the structure, which DFT may not use (10 atoms): 13 s on 4 vCPUs (AMD EPYC).", "r²SCAN single point, 4 runs (10 atoms): from 10 s (180 k-points, light settings) to 18 s (60 k-points, spin-polarised) on 4 vCPUs (Intel Xeon), summing to 55 s.", "r²SCAN single point, 6 runs (10 atoms): from 6 s (180 k-points, spin-polarised, light settings) to 19 s (567 k-points) on 16 vCPUs (Intel Xeon), summing to 67 s.", "r²SCAN relaxation, 5 runs (10 atoms): from 8 s (100 k-points, 5 steps) to 64 s (540 k-points, 7 steps) on 16 vCPUs, summing to 2.3 min.", "r²SCAN single point with band energies (10 atoms, 294 k-points, bands at 375 k-points): 17 s on 16 vCPUs (Intel Xeon).", "Together these used 64 vCPU-minutes."]}}